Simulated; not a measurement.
{"formula": "SrClF", "space_group": "P4/nmm", "property": "the elastic constants, and the bulk, shear and Young's moduli", "method": {"name": "small strains, starting from the crystal as relaxed in vdW-DF-cx", "program": "VASP 6.6.1", "run_in": "vdW-DF-cx", "as_run": ["VASP strained the relaxed crystal, in vdW-DF-cx."], "in_general": "The cell is strained slightly along each independent direction, its atoms are relaxed, and the elastic constants are read from the stresses, in the ground state's own method and magnetic order. The moduli are Hill's means for a dense polycrystal at 0 K. They say how a perfect crystal gives at first, and nothing of when it yields or breaks. Our DFT code, VASP or ABINIT gives the forces and stresses, and our own scripts fit the constants to them. Outside our DFT code they also relax the atoms, and they correct VASP's stress for its cutoff."}, "notes": ["VASP strained the relaxed crystal, in vdW-DF-cx."], "structure": {"origin_choice": 2, "cell": {"a": 4.099, "c": 6.938}, "sites": [["Sr", "2c", 0.25, 0.25, 0.2022], ["Cl", "2c", 0.25, 0.25, 0.6437], ["F", "2a", 0.75, 0.25, 0]], "relaxed_in": "vdW-DF-cx", "starting_structure": "a measured one from the Crystallography Open Database"}, "values": {"bulk_modulus_in_GPa": 54, "shear_modulus_in_GPa": 28, "Young's_modulus_in_GPa": 71}, "notes_on_the_results": {"notes": ["Elastic constants in GPa (atoms relaxed under strains of about 1%, x along a and y in the plane of a and b): C₁₁ = 92.1, C₁₂ = 28.6, C₁₃ = 40.9, C₃₃ = 77.8, C₄₄ = 29.2, C₆₆ = 32.4.", "A polycrystal, by Hill's mean: bulk modulus 53.7 GPa, shear modulus 27.7 GPa, Young's modulus 70.9 GPa, Poisson's ratio 0.28."]}, "run_times": {"this_calculation": ["The learned potential PET-OMat, finite-difference Hessian to precondition DFT's relaxation, 4 runs (6 atoms): 5 to 6 s each on 4 vCPUs (AMD EPYC), summing to 22 s.", "VASP, vdW-DF-cx relaxation in a fixed cell for the elastic constants, 4 runs (6 atoms, 150 k-points): from 50 s (2 steps) to 2.1 min (3 steps) on 16 vCPUs, summing to 6.0 min.", "Together these used 98 vCPU-minutes."]}}